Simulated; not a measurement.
{"formula": "Zr4AlSi", "space_group": "I422", "property": "relaxed structure and formation energy", "method": {"name": "r²SCAN", "program": "dft", "known_error": "On alloys and other crystals with few anions or none in our tests, it missed measured formation enthalpies by 0.05 eV per atom and volumes by 1.5% on average. Its competing phases and elements may have used any of our builds. Put on one zero, their energies agreed within 0.13 meV per atom in nine of ten, but about one magnetic run in fifty ended in another state."}, "notes": ["A learned potential took the relaxation's first steps, and DFT finished it. No distortion of lower symmetry was looked for, except any that an order of spins or orbitals brings, so the crystal may be unstable against one.", "The hull is built from a list of measured and predicted phases of these elements, in the same method. Most of those were relaxed by a learned potential and then loosely by DFT, which in a few left the potential's cell as it was.", "In our tests the cohesive energies of 22 transition metals missed by 0.4 eV per atom on average, and a compound carries its elements' errors in proportion.", "The states at the Fermi level are averaged over about 0.1 eV.", "The formation energy is relative to ω-Zr (lower in r²SCAN than its usual form), fcc Al and diamond Si."], "values": {"formation_energy_eV_per_atom": -0.598, "energy_above_hull_meV_per_atom": 17, "cohesive_energy_eV_per_atom": 5.77, "band_gap_eV": 0.0, "states_at_fermi_level_per_eV_per_atom": 0.75, "unenhanced_sommerfeld_coefficient_mJ_per_K2_per_mol_of_atoms": 1.78, "density_g_per_cm3": 5.76, "volume_Å3_per_atom": 20.17, "magnetic_order": "none", "dimensions_of_bonding": 3, "is_polar": false, "nearest_neighbours_Å": {"Al–Si": 2.69, "Zr–Al": 2.87}, "neighbours": {"Zr": "2 Al at 2.87 Å, 2 Si at 2.87 Å and 11 Zr at 2.93 to 3.59 Å", "Al": "2 Si at 2.69 Å and 8 Zr at 2.87 Å", "Si": "2 Al at 2.69 Å and 8 Zr at 2.87 Å"}, "lowest_mixture_of_other_formulas": [{"formula": "Zr2Si", "space_group": "I4/mcm", "share_of_atoms": 0.5, "formation_energy_eV_per_atom": -0.827, "structure_is_from": "the Materials Project"}, {"formula": "Zr3Al", "space_group": "Pm-3m", "share_of_atoms": 0.267, "formation_energy_eV_per_atom": -0.309, "structure_is_from": "the Materials Project"}, {"formula": "Zr4Al3", "space_group": "P6/mmm", "share_of_atoms": 0.233, "formation_energy_eV_per_atom": -0.512, "structure_is_from": "the Materials Project"}], "energy_above_that_mixture_meV_per_atom": 17}, "structure": {"cell": {"a": 6.712, "c": 5.372}, "sites": [["Zr", "8j", 0.1544, 0.6544, 0.25], ["Al", "2a", 0, 0, 0], ["Si", "2b", 0, 0, 0.5]], "relaxed_in": "r²SCAN", "before_relaxation": {"source": "a calculated one, made by putting other elements into a structure from the Materials Project or the Crystallography Open Database and relaxing it with the learned potential PET-OMat", "space_group": "I422", "cell": {"a": 6.726, "c": 5.361}, "sites": [["Zr", "8j", 0.1545, 0.6545, 0.25], ["Al", "2a", 0, 0, 0], ["Si", "2b", 0, 0, 0.5]]}}, "notes_on_the_results": {"notes": ["Another structure of this formula, one from Alexandria in space group P4/mcc, lies 7 meV per atom above the crystal.", "No lower state came from starting with parallel or opposed spins."]}, "run_times": {"relaxation_and_ground_state": ["The learned potential PET-MAD, first guess at the structure, which DFT may not use (6 atoms): 12 s on 4 vCPUs (AMD EPYC).", "r²SCAN single point, 11 runs: from 6 s (6 atoms, 256 k-points, light settings) to 30 s (12 atoms, 128 k-points, spin-polarised, light settings) on 4 vCPUs, summing to 2.5 min.", "r²SCAN relaxation (6 atoms, 7×7×7 k-mesh, 5 steps): 10 s on 4 vCPUs (AMD EPYC 9R14).", "r²SCAN single point with band energies (6 atoms, 360 k-points, bands at 163 k-points): 15 s on 4 vCPUs (Intel Xeon 6975P-C).", "Together these used 13 vCPU-minutes."]}}